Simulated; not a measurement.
{"film": "amorphous In–Zn oxide (In:Zn = 1:3)", "defect": "an oxygen vacancy", "method": "Plane-wave PAW DFT in VASP 6.6.1, with the potentials In_d, Ga_d_GW, Zn, O and H, at 450 eV, in a periodic amorphous cell of about 72 metal atoms, made self-consistent at the one k-point (¼, ¼, ¼). Each run begins with a rough one in PBEsol, which in a charged cell gives a BRMIX warning, as it starts from neutral atoms. Every run is a single point at a structure that r²SCAN relaxed in our DFT code, in a cell that a learned potential had quenched. A defect's structure is a minimum from a search about one site. It needn't be the lowest there, nor its charge the stable one. The cell has one defect for about 100 O, and a uniform background cancels any charge. Its O are matched to the perfect film's by the least movement, which also names any vacant site, and a distance from the defect is from the nearest of that site and its H. r²SCAN and LAK are meta-GGAs, and HSE06 is a screened hybrid. A shift is a core electron's binding energy, as XPS sees it, less its element's mean in the perfect cell. An initial-state shift has no hole, and is that of the depth of r²SCAN's 1s level, for the metals too. A shift with the hole comes from the cost in total energy of taking an electron from one atom's O 1s, In 3d, Ga 2p or Zn 2p shell and out of the cell, while the valence electrons relax, without spin, and the atoms and the other core electrons are held. That cost less the 1s level's depth is set against its mean over eight O, or two atoms of that metal, drawn at random from the perfect cell, and the difference is added to the initial-state shift. A defect's cell is aligned with the perfect one on the levels of the half of the atoms that lie furthest from the defect. The atoms described are any hydroxyl's O, the nearest metal to any H on metal and, where electrons are trapped, the nearby metal or pair of metals whose spheres gain most s electrons in r²SCAN. Beside an H, those must also match the metals that hold the electrons in our DFT code. If that leaves no O or no metal, the most changed one is added, which is that within 4 Å whose 1s level the defect moves most, up or down. In, Ga and Zn count as bonded to O within 2.65, 2.35 and 2.5 Å, and to H within 2.45, 2.2 and 2.25, and H to O within 1.3.", "film's_making": "The film is modelled by 7 cubic, periodic and stoichiometric cells of 153 atoms, with no surface and no hydrogen of their own. A learned potential cooled each from a melt, at 30 K/ps from 1,900 to 700 K, at no pressure. Most compositions were cooled more slowly, but those like this one then tend to crystallise. 3 more of this film's cells were dropped for beginning to crystallise. r²SCAN relaxed the cells to zero pressure, though a cube keeps a shear stress of about 1 GPa, and aged them: it put a vacancy (neutral, and +2) or a proton at each O, or a hydride beside each metal atom, relaxed, undid that and relaxed again, and kept any form that was over 0.04 eV lower with no O–O or metal–metal bond. A wider search can still find lower ones. A sputtered or ALD film isn't made so, and its structure may differ.", "known_errors": "An initial-state shift can have the wrong sign beside a defect: in our first 450 or so defects, r²SCAN's hole added 0.4 to 1.0 eV at a hydroxyl, and took 0.3 to 1.0 eV from a metal with trapped electrons, 0.2 ± 0.1 from a hydride's metal and 0.1 ± 0.2 from an O beside a vacancy. Beside a charged defect that was alone, with no free carriers, the shifts would be roughly 0.2 eV higher for each positive charge and lower for each negative one, which can be 100% of them, and that isn't added. The few drawn atoms leave the zero of the shifts with a hole unsure by about 0.04 eV, or 8% of a shift of 0.5 eV. In five defects' cells, a cutoff of 600 eV or four k-points moved r²SCAN's shifts by at most 0.01 eV, or 2% of their mean size. Between gases, such shifts were within about 5% of those of PySCF with all electrons, though each metal had only two or three gases. No larger cell was tried, and no second code has repeated a film.", "lab_check": "Against hydroxyls' measured O 1s shifts in eight crystalline hydroxides and oxyhydroxides, r²SCAN's were 14% (0.16 eV) off on average, mostly too small, which passes our bar of 25%. LAK's and HSE06's were 12% off. In amorphous InGaZnO₄, ZnGa₂O₄ and ZnAl₂O₄, seven separations of O 1s from a metal's line, less the same in that metal's own oxide, were 92% (0.23 eV) off in r²SCAN, which misses that bar, though the sources themselves scatter by 0.1 to 0.3 eV. The shifts of metal–metal bonds in GaSe and InSe had the right sign and were 33% too small, but are too few for a test. No shift at a vacancy or a hydride was checked.", "series": "XPS shifts: oxygen vacancies in amorphous In–Zn oxide (In:Zn = 1:3)", "cell": {"name": "cell 5, site 112", "atoms_with_no_defect": "In18 Zn54 O81", "side_Å": 12.4, "film's_density_g/cm³": 6.03}, "charge": "+2", "metals_about_the_vacant_site_in_the_perfect_film": "Zn4", "atoms_within_4_Å_of_the_defect_or_described_below,_by_their_numbers_in_this_cell,_xyz_in_Å": "the vacant site: 0.00 0.00 0.00; O 113: -1.40 0.32 -0.51; Zn 20: -1.05 -1.36 0.53; Zn 22: -0.50 1.81 0.52; Zn 41: 1.64 -0.07 1.12; O 105: 1.36 1.57 0.08; Zn 21: -0.31 0.12 -2.10; O 120: 0.79 -1.83 1.12; Zn 30: 1.02 -2.74 -0.69; O 116: -1.33 1.65 2.38; O 93: 2.38 -1.56 -1.46; Zn 34: 2.23 1.69 -1.68; O 131: -1.12 -3.06 -0.47; O 86: 1.27 0.60 -3.00; O 94: 1.49 0.24 3.08; O 78: -2.16 -1.66 2.14; O 99: -1.23 -1.35 -2.95; Zn 27: -3.52 0.58 -0.67; O 127: -1.50 3.45 0.22; In 5: -2.84 0.22 2.57; O 79: 3.64 -0.09 1.27; Zn 54: -2.50 -2.38 -1.71", "about_this_form": ["A wider search in r²SCAN has since found a lower form at this site and charge.", "The perfect film here is a lower form of the cell, to which the search for this defect led, though the drawn atoms are the first form's."], "atoms": [{"line": "O 1s of atom 113", "is": "the most changed O within 4 Å", "neighbours_(and_how_many_O_each_metal_has)": "Zn at 1.94 Å (3 O), Zn at 2.01 Å (4 O), Zn at 2.02 Å (4 O), Zn at 2.15 Å (4 O)", "from_the_defect_Å": 1.52, "in_the_perfect_film": "Zn at 1.92 Å (4 O), Zn at 1.94 Å (4 O), Zn at 1.96 Å (4 O), Zn at 2.25 Å (5 O)", "moved_from_there_Å": 1.4, "initial-state_shift_in_r²SCAN_eV": 0.69, "of_which_the_change_from_the_perfect_film_eV": 1.17, "shift_with_the_hole_eV": {"r²SCAN": 0.56, "LAK": 0.58, "HSE06": 0.6}}, {"line": "Zn 2p of atom 21", "is": "the most changed metal within 4 Å", "neighbours": "O at 1.88, 1.93 and 1.94 Å; nearest metal Zn at 3.01 Å", "from_the_defect_Å": 2.13, "in_the_perfect_film": "O at 1.96, 1.96, 1.97 and 2.04 Å; nearest metal Zn at 2.86 Å", "moved_from_there_Å": 0.17, "initial-state_shift_in_r²SCAN_eV": 0.97, "of_which_the_change_from_the_perfect_film_eV": 1.12, "shift_with_the_hole_eV": {"r²SCAN": 0.86, "LAK": 0.89, "HSE06": 0.96}}], "other_atoms_within_4_Å": {"columns": "the atom (and its neighbours), its distance from the defect in Å, its initial-state shift in r²SCAN, and the change in that from the perfect film, in eV", "rows": ["Zn 20 (4 O) 1.80 0.34 0.20", "Zn 22 (4 O, was 5 O) 1.95 0.17 0.15", "Zn 41 (4 O) 1.99 -0.10 -0.03", "O 105 (Zn3, was Zn4) 2.07 0.16 0.28", "O 120 (Zn4, was Zn5) 2.29 0.03 0.29", "Zn 30 (5 O) 3.01 -0.14 -0.07", "O 116 (In2Zn2) 3.19 0.41 0.16", "O 93 (In2Zn) 3.20 -0.04 0.08", "Zn 34 (4 O) 3.27 0.22 0.17", "O 131 (InZn4) 3.29 0.01 -0.06", "O 86 (InZn3) 3.32 0.30 0.21", "O 94 (InZn3) 3.43 -0.21 0.12", "O 78 (InZn3) 3.46 0.81 -0.11", "O 99 (Zn4) 3.47 0.34 0.12", "Zn 27 (4 O) 3.63 0.26 0.57", "O 127 (InZn3) 3.77 0.25 0.52", "In 5 (4 O) 3.84 0.42 -0.05", "O 79 (In2Zn2) 3.85 -0.11 -0.15", "Zn 54 (4 O) 3.85 -0.16 0.07"]}, "initial-state_shifts_in_r²SCAN_of_the_cell's_80_O": {"mean_change_from_the_perfect_film_of_the_12_within_4_Å_eV": 0.22, "greatest_eV": {"here": 0.81, "at_the_same_sites_in_the_perfect_film": 0.92}, "number_over_+0.8_eV": {"here": 1, "at_the_same_sites_in_the_perfect_film": 1}}, "rough_addition_to_the_shifts_beside_the_defect_if_it_were_alone,_with_no_background_or_free_carriers,_as_a_point_charge_in_the_film's_calculated_static_permittivity_eV": 0.41, "mean_seconds_for_one_hole_on_16_vCPUs,_with_the_last_two_starting_from_r²SCAN's_orbitals": {"the start in PBEsol": 211, "r²SCAN": 338, "LAK": 524, "HSE06": 2160}, "run_times": ["r²SCAN ground state, with core levels and field gradients, in VASP, 2 runs (152 to 153 atoms): 422 to 502 s each on 16 vCPUs (AMD EPYC).", "single points with a core hole in r²SCAN, then LAK, then HSE06, in VASP, 2 runs (152 atoms): 2,933 to 3,537 s each on 16 vCPUs (AMD EPYC).", "LAK ground state, with core levels and field gradients, in VASP (152 atoms): 600 s on 16 vCPUs (AMD EPYC).", "HSE06 ground state, with core levels and field gradients, in VASP (152 atoms): 1,962 s on 16 vCPUs (Intel Xeon)."]}